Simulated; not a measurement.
{"material": "amorphous SiO₂/largely crystalline HfO₂ with an oxide layer of 50% Nb and 50% Ti", "family": "dipole layers between amorphous silica and largely crystalline hafnia", "design": {"dopant": "Nb", "codopant": "Ti", "share": 50}, "added_cations_1e14_per_cm2": {"Nb": 3.63, "Ti": 3.63}, "method": "Learned potentials made this structure. NEP89 quenched the two films, and PET-MAD relaxed them, and then, with every mass set to 25 u, melted the middle of the stack at 5000 K, held it at 3200 K for 4.5 ps, cooled it to 1400 K in 9 ps and then to 100 K, and relaxed it. r²SCAN at 500 eV (PAW, Γ point, dipole correction) then relaxed it for up to 12 steps, towards 0.12 eV/Å. Atoms tagged 0 stayed where the potentials put them, and those tagged 2 moved as one body. The undoped stacks' and crystalline oxides' values were calculated beforehand in the DFT code, with the same PAW files. A threshold shift is the vacuum step of a blank, which is the same stack with a layer of HfO₂, less this stack's.", "check_against_measurements": "This method missed its check: for six elements, differences between mean shifts were 0.32 V off, where 0.25 was allowed and predicting no change gives 0.44. That supports a large change's direction, and not its size. The other quantities are unchecked. No measured shift was compared for Nb. Measured with Ti alone, in other stacks: about +0.25 V for 1 nm of its oxide (Maeng et al., Applied Physics Letters 96, 082905, 2010).", "limits": "There is no silicon channel, gate metal or fixed charge, and the layer was put at the interface by hand. The potentials have no explicit long-range electrostatics. PET-MAD's energies favour large dipoles more than r²SCAN's do, so it probably exaggerates differences between layers. The slab's free faces can set its gap. The melt's height is fixed by an assumed volume for each oxide, which the added thickness mostly repeats.", "note": "This is one small glass. Its step scatters from glass to glass by 0.6 to 1.2 V, depending on the layer, so only the mean of many is a prediction. A state's shares are as the DFT code divides it among the atoms, and another division would give other shares.", "zero_of_the_shifts": "The blank only adds HfO₂ to HfO₂, which should shift nothing, yet its vacuum step lies 0.26 ± 0.05 V from that of the stack with no layer, for an unknown cause. So the zero of these shifts is unsure by about that much, and those from the blank were mostly more negative than the measured ones. This layer's mean shift is negative from the blank and positive from the stack with no layer, so the calculation doesn't show which way it moves a threshold.", "threshold_shift_of_all_cells_V": {"mean": -0.101, "standard_error": 0.06, "cells": 127, "mean_from_the_stack_with_no_layer": 0.162}, "r2SCAN": {"vacuum_step_hafnia_less_silica_eV": -0.554, "slab_gap_eV": 3.043, "highest_filled_state_shares": {"O": 0.95, "Si": 0.0, "Hf": 0.05, "Ti": 0.0, "Nb": 0.0}, "lowest_empty_state_shares": {"O": 0.26, "Si": 0.02, "Hf": 0.03, "Ti": 0.3, "Nb": 0.39}, "threshold_shift_V": 0.007, "largest_force_left_eV_per_angstrom": 0.079, "dopants": {"Nb": {"effective_coordination_number": 4.57, "oxygen_bond_angstrom": 1.893, "share_of_its_oxygens_on_Si": 0.47, "share_of_its_oxygens_on_Hf": 0.47}, "Ti": {"effective_coordination_number": 4.04, "oxygen_bond_angstrom": 1.833, "share_of_its_oxygens_on_Si": 0.12, "share_of_its_oxygens_on_Hf": 0.82}}, "Si_O_Si_bridges": 41, "oxygens_on_one_Si": 14, "O_O_bonds": 0}, "structure_from_the_learned_potentials": {"cell_angstrom": [10.5, 10.5, 29.0], "elements": "O O Si Si O O O O O Si O O O Si Si Si O O Si O Si O O Si O Si O Si O O O O O O O Si Si O Si O Si Si Si O O O Si Si O Si O O O O Si O O Si O O O O O O Si O O O O O Si O Hf O O O O Hf Hf Hf O O O O O Hf O Hf O Hf O O O O Hf Hf O O Hf O O O Hf Hf Hf O O O O Hf O O Hf O O Hf Hf O O O O O O O O Hf O Hf O O O O Hf O O O Hf Hf O Hf O O Hf O O O Ti O Ti O O O Ti O Nb O O O O Nb O Nb O O O O Ti O Nb O", "tags": "01011100010100111110101100111011011000000010000101000001101110110101001122121222111121212111222212121112122211222112112212211112111212212221121211111111111111111111111111", "positions_angstrom": [[4.548, 9.423, 6.07], [9.879, 3.461, 9.113], [1.286, 8.733, 8.679], [0.717, 2.624, 9.527], [10.274, 9.727, 14.492], [3.303, 0.591, 10.311], [8.358, 1.677, 8.24], [8.595, 7.397, 7.533], [8.01, 4.345, 7.345], [4.363, 6.373, 10.056], [7.079, 8.586, 5.58], [0.845, 1.533, 10.759], [4.397, 6.359, 8.457], [4.321, 5.8, 6.96], [5.678, 8.374, 11.765], [0.388, 9.177, 13.111], [8.925, 8.9, 9.613], [6.516, 3.114, 11.605], [9.229, 5.511, 11.352], [0.946, 1.65, 8.222], [9.33, 7.435, 8.989], [2.76, 8.645, 7.991], [5.842, 1.229, 9.448], [10.262, 2.894, 14.546], [8.089, 6.135, 5.354], [7.242, 4.876, 6.0], [7.062, 9.142, 11.44], [4.273, 1.694, 9.57], [2.691, 0.937, 17.066], [6.336, 0.711, 5.098], [4.97, 7.815, 10.431], [2.844, 6.14, 10.584], [6.229, 2.314, 7.137], [5.251, 10.252, 15.148], [2.028, 4.562, 12.585], [0.662, 1.818, 6.611], [0.393, 9.435, 6.004], [3.767, 2.085, 8.072], [6.037, 2.273, 5.54], [2.039, 2.406, 6.035], [8.977, 3.139, 7.809], [6.831, 1.205, 8.138], [1.83, 0.241, 10.909], [0.237, 0.528, 5.705], [6.647, 10.227, 7.517], [4.456, 2.57, 5.399], [3.451, 2.866, 6.654], [8.537, 9.621, 11.004], [1.895, 8.942, 5.562], [1.737, 5.061, 11.069], [9.952, 2.892, 6.526], [6.951, 3.549, 5.028], [3.434, 4.455, 6.936], [9.718, 8.455, 5.411], [8.378, 7.651, 5.946], [4.176, 2.953, 10.562], [1.694, 3.837, 9.978], [3.227, 8.516, 6.417], [9.693, 9.185, 12.047], [0.316, 5.775, 11.236], [8.556, 0.769, 10.955], [3.613, 6.975, 6.09], [4.477, 3.97, 13.004], [5.312, 5.251, 10.735], [6.135, 9.835, 6.019], [8.71, 6.293, 9.991], [0.512, 7.299, 8.855], [4.584, 9.297, 12.485], [0.296, 9.447, 7.617], [5.799, 5.492, 6.394], [5.094, 3.866, 11.532], [1.316, 9.47, 10.085], [1.572, 0.168, 22.442], [5.407, 8.922, 21.963], [5.86, 9.653, 18.157], [0.204, 0.172, 23.915], [8.887, 2.611, 13.736], [9.41, 1.918, 23.542], [1.572, 7.168, 22.441], [9.41, 8.916, 23.545], [2.758, 3.366, 15.503], [2.445, 9.29, 15.221], [9.11, 9.286, 19.59], [7.832, 8.091, 17.491], [5.452, 7.171, 23.921], [9.178, 9.175, 16.035], [8.264, 0.168, 23.971], [0.666, 5.408, 19.676], [2.684, 1.918, 22.158], [2.832, 3.015, 17.541], [0.858, 2.475, 18.177], [2.378, 8.365, 18.048], [0.205, 7.171, 23.916], [8.264, 3.669, 23.969], [4.157, 8.917, 23.546], [6.821, 7.168, 22.447], [6.726, 0.321, 20.322], [0.157, 5.424, 21.958], [7.19, 9.036, 19.522], [7.932, 1.918, 22.159], [1.689, 10.105, 12.487], [4.291, 6.197, 19.333], [6.075, 8.791, 16.441], [1.572, 3.668, 22.442], [8.632, 6.124, 17.617], [8.264, 7.167, 23.972], [5.453, 0.17, 23.92], [7.933, 5.419, 22.158], [6.442, 3.812, 20.317], [6.236, 4.234, 16.515], [7.935, 8.918, 22.159], [5.453, 3.67, 23.921], [4.156, 5.418, 23.547], [3.562, 1.502, 13.331], [4.735, 7.421, 16.513], [4.157, 1.917, 23.548], [0.461, 8.722, 19.443], [1.432, 7.154, 20.355], [0.158, 8.922, 21.959], [5.406, 5.423, 21.964], [1.983, 4.956, 18.224], [0.204, 3.67, 23.914], [3.012, 3.669, 23.969], [6.577, 5.564, 15.042], [7.035, 2.628, 17.909], [5.951, 2.05, 19.56], [6.805, 7.175, 20.291], [6.822, 0.167, 22.448], [1.232, 0.139, 20.138], [1.257, 3.558, 20.399], [4.334, 4.566, 17.098], [3.012, 0.168, 23.97], [3.627, 10.156, 13.901], [0.157, 1.923, 21.957], [2.686, 8.918, 22.155], [8.402, 4.452, 16.508], [9.408, 5.418, 23.544], [6.821, 3.669, 22.447], [5.406, 1.924, 21.963], [9.092, 2.906, 17.653], [9.489, 4.565, 18.809], [3.011, 7.168, 23.969], [3.344, 6.467, 17.558], [2.684, 5.418, 22.157], [6.043, 2.606, 15.359], [1.016, 2.312, 13.722], [7.291, 6.708, 13.895], [7.797, 0.12, 16.078], [6.655, 1.022, 14.9], [8.678, 6.178, 12.746], [0.033, 4.537, 14.606], [0.182, 9.635, 17.367], [2.029, 9.804, 16.9], [7.535, 8.256, 14.89], [8.082, 2.26, 12.06], [9.991, 2.276, 15.995], [4.167, 2.383, 18.873], [6.752, 5.546, 18.19], [9.741, 7.021, 15.857], [0.424, 1.838, 19.897], [0.888, 7.643, 13.39], [2.807, 3.17, 13.708], [7.02, 1.003, 13.164], [8.948, 3.902, 11.441], [2.038, 6.317, 15.787], [9.181, 1.763, 19.419], [5.84, 5.627, 19.884], [5.978, 7.14, 12.767], [0.6, 6.31, 14.748], [10.172, 6.958, 18.628]]}, "structure_after_r2SCAN": {"cell_angstrom": [10.5, 10.5, 29.0], "elements": "O O Si Si O O O O O Si O O O Si Si Si O O Si O Si O O Si O Si O Si O O O O O O O Si Si O Si O Si Si Si O O O Si Si O Si O O O O Si O O Si O O O O O O Si O O O O O Si O Hf O O O O Hf Hf Hf O O O O O Hf O Hf O Hf O O O O Hf Hf O O Hf O O O Hf Hf Hf O O O O Hf O O Hf O O Hf Hf O O O O O O O O Hf O Hf O O O O Hf O O O Hf Hf O Hf O O Hf O O O Ti O Ti O O O Ti O Nb O O O O Nb O Nb O O O O Ti O Nb O", "tags": "01011100010100111110101100111011011000000010000101000001101110110101001122121222111121212111222212121112122211222112112212211112111212212221121211111111111111111111111111", "positions_angstrom": [[4.548, 9.423, 6.07], [9.897, 3.473, 9.098], [1.286, 8.733, 8.679], [0.759, 2.671, 9.504], [10.527, 9.913, 14.438], [3.373, 0.693, 10.33], [8.358, 1.677, 8.24], [8.595, 7.397, 7.533], [8.01, 4.345, 7.345], [4.536, 6.41, 10.044], [7.079, 8.586, 5.58], [0.915, 1.606, 10.751], [4.397, 6.359, 8.457], [4.321, 5.8, 6.96], [5.841, 8.439, 11.765], [0.595, 9.291, 13.077], [8.995, 8.948, 9.61], [6.752, 3.126, 11.44], [9.417, 5.624, 11.369], [0.946, 1.65, 8.222], [9.346, 7.472, 8.985], [2.76, 8.645, 7.991], [5.869, 1.233, 9.448], [10.622, 3.051, 14.566], [8.089, 6.135, 5.354], [7.242, 4.876, 6.0], [7.223, 9.233, 11.482], [4.331, 1.766, 9.567], [3.202, 1.306, 17.028], [6.336, 0.711, 5.098], [5.157, 7.85, 10.421], [3.045, 6.145, 10.622], [6.229, 2.314, 7.137], [5.592, 10.426, 15.159], [2.24, 4.542, 12.523], [0.662, 1.818, 6.611], [0.393, 9.435, 6.004], [3.767, 2.085, 8.072], [6.037, 2.273, 5.54], [2.039, 2.406, 6.035], [8.977, 3.139, 7.809], [6.831, 1.205, 8.138], [1.905, 0.311, 10.88], [0.237, 0.528, 5.705], [6.647, 10.227, 7.517], [4.456, 2.57, 5.399], [3.451, 2.866, 6.654], [8.694, 9.687, 11.018], [1.895, 8.942, 5.562], [1.897, 5.084, 11.04], [9.952, 2.892, 6.526], [6.951, 3.549, 5.028], [3.434, 4.455, 6.936], [9.718, 8.455, 5.411], [8.378, 7.651, 5.946], [4.328, 3.069, 10.509], [1.754, 3.892, 9.911], [3.227, 8.516, 6.417], [9.873, 9.235, 12.031], [0.507, 5.861, 11.233], [8.731, 0.833, 10.971], [3.613, 6.975, 6.09], [4.789, 4.122, 12.909], [5.574, 5.312, 10.619], [6.135, 9.835, 6.019], [8.8, 6.341, 10.021], [0.512, 7.299, 8.855], [4.747, 9.394, 12.44], [0.296, 9.447, 7.617], [5.799, 5.492, 6.394], [5.358, 3.932, 11.426], [1.377, 9.547, 10.043], [2.234, 0.592, 22.411], [6.068, 9.346, 21.932], [6.301, 9.876, 18.193], [0.865, 0.596, 23.884], [9.32, 2.692, 13.662], [10.071, 2.341, 23.512], [2.233, 7.592, 22.41], [10.071, 9.34, 23.514], [3.234, 3.711, 15.488], [2.726, 9.589, 15.223], [9.644, 9.711, 19.562], [8.33, 8.423, 17.541], [6.114, 7.595, 23.89], [9.624, 9.43, 16.103], [8.925, 0.591, 23.94], [1.205, 5.818, 19.699], [3.345, 2.342, 22.128], [3.356, 3.388, 17.533], [1.366, 2.879, 18.119], [2.862, 8.731, 18.02], [0.866, 7.594, 23.885], [8.925, 4.092, 23.939], [4.818, 9.34, 23.515], [7.482, 7.592, 22.416], [7.311, 0.73, 20.29], [0.818, 5.848, 21.927], [7.716, 9.422, 19.522], [8.593, 2.342, 22.128], [1.855, 10.219, 12.443], [4.826, 6.623, 19.318], [6.531, 9.041, 16.464], [2.233, 4.092, 22.411], [9.136, 6.465, 17.703], [8.925, 7.591, 23.941], [6.114, 0.594, 23.889], [8.594, 5.843, 22.127], [7.011, 4.226, 20.303], [6.713, 4.498, 16.598], [8.596, 9.341, 22.128], [6.114, 4.094, 23.89], [4.817, 5.841, 23.516], [3.942, 1.661, 13.365], [5.181, 7.686, 16.423], [4.818, 2.34, 23.517], [0.995, 9.12, 19.469], [2.037, 7.558, 20.325], [0.819, 9.346, 21.928], [6.067, 5.846, 21.933], [2.48, 5.347, 18.207], [0.865, 4.093, 23.883], [3.673, 4.093, 23.939], [6.952, 5.623, 14.974], [7.561, 2.955, 17.974], [6.447, 2.449, 19.64], [7.431, 7.537, 20.265], [7.483, 0.591, 22.417], [1.84, 0.545, 20.086], [1.894, 3.964, 20.361], [4.82, 4.914, 17.129], [3.673, 0.591, 23.939], [3.973, 10.328, 13.915], [0.818, 2.347, 21.926], [3.347, 9.342, 22.124], [8.879, 4.809, 16.575], [10.07, 5.842, 23.513], [7.482, 4.092, 22.416], [6.067, 2.347, 21.932], [9.586, 3.271, 17.715], [10.014, 4.95, 18.864], [3.672, 7.592, 23.938], [3.821, 6.828, 17.573], [3.346, 5.842, 22.126], [6.364, 2.798, 15.55], [1.432, 2.402, 13.895], [7.546, 6.879, 13.898], [8.129, 0.281, 16.06], [6.951, 1.248, 14.989], [8.897, 6.334, 12.741], [0.414, 4.701, 14.642], [0.645, 10.006, 17.345], [2.482, 10.182, 16.905], [7.925, 8.347, 14.954], [8.335, 2.361, 12.063], [10.264, 2.485, 16.026], [4.678, 2.76, 18.899], [7.221, 5.906, 18.179], [10.23, 7.288, 15.951], [1.03, 2.251, 19.874], [1.142, 7.783, 13.391], [3.17, 3.332, 13.723], [7.241, 1.272, 13.228], [9.145, 4.026, 11.461], [2.485, 6.573, 15.751], [9.77, 2.187, 19.496], [6.373, 6.034, 19.887], [6.152, 7.256, 12.819], [0.997, 6.491, 14.8], [10.676, 7.356, 18.702]]}, "run_times": ["melt and quench of 2 cells with the learned potential PET-MAD, 64 runs (170 atoms): 3,146 to 6,176 s each on 4 vCPUs (AMD EPYC, Intel Xeon).", "r²SCAN relaxation, 128 runs (170 atoms): 121 to 944 s each on 16 vCPUs (AMD EPYC, Intel Xeon).", "HSE06 single point, 4 runs (170 atoms): 525 to 1,645 s each on 16 vCPUs (AMD EPYC, Intel Xeon)."]}